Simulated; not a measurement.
{"formula": "KBiSn2F8", "space_group": "P2/m", "property": "Mössbauer parameters", "of": {"nucleus": "119Sn"}, "method": {"name": "r²SCAN+rVV10", "program": "dft", "known_error": "In our tests its isomer shifts missed 27 measured ones by 0.12 mm/s on average, and its splittings were typically a quarter off, and too large for tin(II)."}, "notes": ["The parameters are for atoms at rest. Velocities are for the γ ray of 23.87 keV. The splitting has the sign of eQVzz, for the excited level's tabulated quadrupole moment Q of −132 mb (Stone, IAEA, INDC(NDS)-0833, 2021).", "The isomer shift is against CaSnO₃ or SnO₂, from the density at the nucleus by a straight line that is fitted to the measured shifts of 27 sites. How well it ranks similar crystals hasn't been tested.", "Spin–orbit coupling is left out, which can move the gradients at and beside Bi and Sn. In our tests it moved some heavy elements' by next to nothing, and Bi's in Bi₂Se₃ by over half.", "The remaining notes are on the crystal's structure and ground state.", "Without spin–orbit coupling, the gap in r²SCAN+rVV10 of a compound of Pb, Bi or Po can be far wider than the real one, as it is in PbTe and Bi₂Te₃.", "With spin–orbit coupling a gap in r²SCAN+rVV10 is usually too narrow, so it needn't be nearer the real one than the gap without."], "caution": "The crystal's structure or ground state is in some doubt; see the notes after the results.", "values": {"sites": {"Sn": {"isomer_shift_mm_per_s": 3.82, "quadrupole_splitting_mm_per_s": 1.6, "Vzz_1e21_V_per_m2": -19.3, "asymmetry": 0.01, "Vzz_axis": "towards a neighbouring F"}}}, "structure": {"cell": {"a": 6.167, "b": 4.213, "c": 7.465, "beta": 91.28}, "sites": [["K", "1a", 0, 0, 0], ["Bi", "1c", 0, 0, 0.5], ["Sn", "2n", 0.4603, 0.5, 0.7471], ["F", "2m", 0.2495, 0, 0.2891], ["F", "2m", 0.2955, 0, 0.7323], ["F", "2n", 0.0985, 0.5, 0.6456], ["F", "2n", 0.2928, 0.5, 0.9891]], "relaxed_in": "r²SCAN+rVV10", "starting_structure": "a calculated one from the Alexandria database"}, "ground_state": {"method": "r²SCAN+rVV10", "program": "dft", "energy_above_hull_meV_per_atom": 71, "magnetic_order": "none"}, "notes_on_the_results": {"notes": ["By Löwdin's projections, Sn's valence shell holds 1.78 s and 1.10 p electrons, of which the p orbital along the axis of Vzz holds 0.47 electrons, and the two across it 0.32 each on average. These counts move charge from anions to cations, so they compare only between sites with like neighbours, and to about 0.03 electron. In our tests an imbalance of under 0.2 electron followed the gradient poorly. In a few test crystals an s electron was worth about +3.6 mm/s of shift, and a p electron −0.4.", "The remaining notes are on the crystal's structure and ground state.", "The crystal's relaxation moved far from the starting structure."]}, "run_times": {"this_property": ["r²SCAN+rVV10 single point with electric field gradients (12 atoms, 200 k-points): 7 s on 16 vCPUs (Intel Xeon).", "r²SCAN+rVV10 single point (12 atoms, 200 k-points): 10 s on 16 vCPUs (Intel Xeon).", "Together these used 4.5 vCPU-minutes."]}}